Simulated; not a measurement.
{"material": "amorphous SiO₂/largely crystalline HfO₂ with an oxide layer of 75% Cs and 25% Pb", "family": "dipole layers between amorphous silica and largely crystalline hafnia", "design": {"dopant": "Cs", "codopant": "Pb", "share": 25}, "added_cations_1e14_per_cm2": {"Cs": 5.44, "Pb": 1.81}, "method": "Learned potentials made this structure. NEP89 quenched the two films, and PET-MAD relaxed them, and then, with every mass set to 25 u, melted the middle of the stack at 5000 K, held it at 3200 K for 4.5 ps, cooled it to 1400 K in 9 ps and then to 100 K, and relaxed it. r²SCAN at 500 eV (PAW, Γ point, dipole correction) then relaxed it for up to 12 steps, towards 0.12 eV/Å. Atoms tagged 0 stayed where the potentials put them, and those tagged 2 moved as one body. The undoped stacks' and crystalline oxides' values were calculated beforehand in the DFT code, with the same PAW files. A threshold shift is the vacuum step of a blank, which is the same stack with a layer of HfO₂, less this stack's.", "check_against_measurements": "This method missed its check: for six elements, differences between mean shifts were 0.32 V off, where 0.25 was allowed and predicting no change gives 0.44. That supports a large change's direction, and not its size. The other quantities are unchecked. No measured shift was compared for Cs. No measured shift was compared for Pb.", "limits": "There is no silicon channel, gate metal or fixed charge, and the layer was put at the interface by hand. The potentials have no explicit long-range electrostatics. PET-MAD's energies favour large dipoles more than r²SCAN's do, so it probably exaggerates differences between layers. The slab's free faces can set its gap. The melt's height is fixed by an assumed volume for each oxide, which the added thickness mostly repeats.", "note": "This is one small glass. Its step scatters from glass to glass by 0.6 to 1.2 V, depending on the layer, so only the mean of many is a prediction. A state's shares are as the DFT code divides it among the atoms, and another division would give other shares.", "zero_of_the_shifts": "The blank only adds HfO₂ to HfO₂, which should shift nothing, yet its vacuum step lies 0.26 ± 0.05 V from that of the stack with no layer, for an unknown cause. So the zero of these shifts is unsure by about that much, and those from the blank were mostly more negative than the measured ones.", "threshold_shift_of_all_cells_V": {"mean": -2.036, "standard_error": 0.105, "cells": 127, "mean_from_the_stack_with_no_layer": -1.767}, "r2SCAN": {"vacuum_step_hafnia_less_silica_eV": 0.817, "slab_gap_eV": 2.815, "highest_filled_state_shares": {"O": 0.92, "Si": 0.0, "Hf": 0.06, "Cs": 0.02, "Pb": 0.0}, "lowest_empty_state_shares": {"O": 0.6, "Si": 0.31, "Hf": 0.0, "Cs": 0.07, "Pb": 0.01}, "threshold_shift_V": -2.405, "largest_force_left_eV_per_angstrom": 0.096, "dopants": {"Cs": {"effective_coordination_number": 5.21, "oxygen_bond_angstrom": 3.088, "share_of_its_oxygens_on_Si": 0.56, "share_of_its_oxygens_on_Hf": 0.52}, "Pb": {"effective_coordination_number": 2.96, "oxygen_bond_angstrom": 2.207, "share_of_its_oxygens_on_Si": 0.2, "share_of_its_oxygens_on_Hf": 0.8}}, "Si_O_Si_bridges": 45, "oxygens_on_one_Si": 6, "O_O_bonds": 0}, "structure_from_the_learned_potentials": {"cell_angstrom": [10.5, 10.5, 30.0], "elements": "O Si O O Si O O O O O O O Si Si O O Si Si O O Si O O O O O O Si Si O Si Si O Si Si Si O Si O O O Si Si O O O O O Si Si O O Si Si O O O O O O Si O O O O Si O O O O Si O O O O Hf O O Hf O O O O O O O Hf O O O O O O Hf O O O O Hf O O O Hf Hf O O Hf Hf O O O O O O O O Hf O Hf O Hf Hf O Hf O Hf O Hf O Hf Hf O Hf O O Hf O Hf Hf O O Hf O Hf Cs O Pb Cs Pb O Cs Cs O O O Cs Cs", "tags": "1110101000100111000001001001111110110001010111110001001000010100101100101222221122111122212121221122121111222111111212221222212121112121222112111111111111111", "positions_angstrom": [[1.627, 2.95, 11.639], [1.998, 7.95, 11.887], [9.858, 2.144, 11.08], [10.174, 3.996, 5.103], [5.694, 1.545, 11.649], [6.128, 1.006, 5.581], [5.677, 1.529, 10.056], [4.032, 7.667, 8.204], [0.287, 7.834, 7.419], [8.171, 8.088, 7.768], [5.259, 0.143, 12.31], [9.475, 1.37, 5.494], [5.433, 10.312, 6.475], [2.847, 3.469, 9.02], [9.867, 8.695, 9.746], [8.955, 10.355, 11.65], [9.619, 8.668, 8.169], [2.504, 10.096, 6.737], [2.319, 4.42, 5.481], [2.261, 8.677, 5.935], [0.765, 8.012, 5.874], [7.008, 7.007, 9.876], [1.303, 0.606, 6.364], [10.314, 9.224, 5.264], [8.603, 7.829, 11.873], [5.412, 8.695, 6.158], [7.575, 3.194, 5.405], [9.258, 2.509, 17.419], [4.739, 9.201, 11.73], [3.372, 2.108, 9.798], [7.147, 7.082, 11.513], [8.509, 1.264, 10.999], [10.069, 4.36, 9.839], [4.936, 7.294, 6.9], [3.234, 2.983, 11.184], [0.465, 3.118, 10.403], [6.409, 2.52, 7.707], [6.594, 1.3, 8.768], [6.242, 6.45, 7.347], [1.285, 2.963, 8.975], [8.523, 5.543, 8.327], [9.654, 8.913, 11.318], [10.264, 0.127, 6.148], [8.066, 1.149, 9.448], [1.844, 6.613, 12.677], [3.336, 8.807, 12.477], [7.079, 5.773, 12.357], [5.907, 8.118, 11.981], [9.132, 2.937, 5.811], [0.816, 5.0, 5.735], [6.099, 10.469, 7.958], [2.281, 7.922, 10.25], [6.217, 2.586, 6.082], [9.75, 4.507, 8.201], [3.232, 4.411, 10.365], [9.269, 3.171, 7.416], [0.504, 5.069, 7.333], [4.152, 6.164, 6.024], [0.719, 6.55, 5.171], [4.423, 9.381, 10.156], [3.755, 4.588, 6.254], [8.086, 2.426, 16.308], [2.544, 9.824, 8.329], [3.454, 4.271, 7.818], [0.601, 8.888, 12.064], [7.463, 6.754, 8.34], [4.511, 2.632, 12.146], [7.288, 1.843, 11.965], [3.888, 0.28, 6.334], [4.923, 3.544, 5.756], [3.285, 8.68, 9.225], [9.679, 10.195, 7.611], [1.355, 0.548, 21.033], [2.769, 2.402, 22.877], [0.043, 2.393, 23.072], [4.173, 7.643, 23.367], [2.801, 0.645, 24.828], [8.053, 0.645, 24.828], [10.49, 4.247, 19.421], [5.205, 0.789, 17.276], [0.037, 5.89, 23.076], [8.047, 4.144, 24.843], [9.222, 9.23, 19.212], [6.509, 5.763, 19.187], [3.924, 4.111, 21.246], [1.271, 9.522, 18.993], [9.42, 4.14, 23.368], [2.797, 4.142, 24.838], [0.362, 0.638, 24.887], [1.412, 4.194, 20.972], [2.76, 5.888, 22.88], [3.915, 7.657, 21.238], [8.01, 5.888, 22.882], [7.89, 5.94, 20.741], [8.02, 2.404, 22.882], [0.044, 9.388, 23.068], [6.452, 9.838, 19.606], [1.274, 5.766, 19.019], [1.511, 2.393, 24.46], [8.05, 7.641, 24.833], [8.755, 2.786, 18.992], [5.608, 7.648, 24.897], [5.174, 7.611, 19.44], [0.002, 0.471, 19.428], [0.876, 2.351, 19.388], [9.153, 7.595, 21.293], [4.173, 4.144, 23.367], [6.762, 2.396, 24.464], [5.29, 9.393, 23.075], [3.92, 0.636, 21.165], [8.936, 0.692, 21.046], [6.212, 2.147, 19.784], [6.671, 7.61, 20.841], [3.717, 2.48, 19.205], [9.975, 1.032, 17.484], [0.358, 7.641, 24.892], [5.179, 4.067, 19.606], [5.613, 0.644, 24.89], [9.425, 7.639, 23.364], [5.606, 4.144, 24.896], [7.96, 9.225, 20.768], [4.179, 0.646, 23.363], [2.798, 7.641, 24.835], [6.757, 5.893, 24.467], [5.294, 2.397, 23.074], [7.854, 2.581, 20.795], [5.286, 5.896, 23.081], [2.541, 9.352, 20.724], [2.768, 9.392, 22.879], [2.531, 5.918, 20.736], [0.11, 7.59, 18.92], [9.229, 4.151, 21.171], [1.51, 9.388, 24.459], [9.21, 5.964, 19.188], [8.02, 9.391, 22.88], [2.433, 2.377, 20.77], [0.356, 4.14, 24.893], [9.43, 0.64, 23.362], [6.76, 9.393, 24.462], [0.291, 7.634, 17.058], [1.417, 7.642, 20.707], [1.506, 5.888, 24.464], [5.525, 7.572, 17.457], [4.943, 0.653, 19.234], [10.253, 1.058, 14.322], [3.905, 9.288, 19.184], [6.817, 5.825, 17.052], [2.838, 9.071, 16.477], [5.825, 2.442, 16.032], [3.981, 5.88, 19.316], [9.749, 5.907, 13.95], [4.512, 5.655, 13.372], [10.286, 3.764, 17.296], [6.682, 4.227, 21.064], [5.418, 4.072, 17.475], [7.679, 9.561, 16.77], [2.503, 4.897, 16.727]]}, "structure_after_r2SCAN": {"cell_angstrom": [10.5, 10.5, 30.0], "elements": "O Si O O Si O O O O O O O Si Si O O Si Si O O Si O O O O O O Si Si O Si Si O Si Si Si O Si O O O Si Si O O O O O Si Si O O Si Si O O O O O O Si O O O O Si O O O O Si O O O O Hf O O Hf O O O O O O O Hf O O O O O O Hf O O O O Hf O O O Hf Hf O O Hf Hf O O O O O O O O Hf O Hf O Hf Hf O Hf O Hf O Hf O Hf Hf O Hf O O Hf O Hf Hf O O Hf O Hf Cs O Pb Cs Pb O Cs Cs O O O Cs Cs", "tags": "1110101000100111000001001001111110110001010111110001001000010100101100101222221122111122212121221122121111222111111212221222212121112121222112111111111111111", "positions_angstrom": [[1.633, 2.915, 11.613], [1.986, 7.882, 11.838], [9.867, 2.105, 11.033], [10.174, 3.996, 5.103], [5.699, 1.523, 11.645], [6.128, 1.006, 5.581], [5.668, 1.521, 10.046], [4.032, 7.667, 8.204], [0.287, 7.834, 7.419], [8.171, 8.088, 7.768], [5.241, 0.112, 12.275], [9.475, 1.37, 5.494], [5.433, 10.312, 6.475], [2.831, 3.471, 9.012], [9.862, 8.647, 9.74], [8.962, 10.307, 11.61], [9.619, 8.668, 8.169], [2.504, 10.096, 6.737], [2.319, 4.42, 5.481], [2.261, 8.677, 5.935], [0.765, 8.012, 5.874], [6.979, 7.021, 9.854], [1.303, 0.606, 6.364], [10.314, 9.224, 5.264], [8.569, 7.776, 11.865], [5.412, 8.695, 6.158], [7.575, 3.194, 5.405], [8.899, 1.612, 16.651], [4.72, 9.169, 11.716], [3.371, 2.107, 9.758], [7.114, 7.043, 11.495], [8.512, 1.228, 10.994], [10.075, 4.348, 9.832], [4.936, 7.294, 6.9], [3.239, 2.967, 11.159], [0.465, 3.095, 10.387], [6.409, 2.52, 7.707], [6.594, 1.3, 8.768], [6.242, 6.45, 7.347], [1.276, 2.956, 8.945], [8.523, 5.543, 8.327], [9.632, 8.846, 11.317], [10.264, 0.127, 6.148], [8.064, 1.127, 9.435], [1.866, 6.523, 12.584], [3.304, 8.771, 12.431], [7.008, 5.703, 12.274], [5.894, 8.096, 11.975], [9.132, 2.937, 5.811], [0.816, 5.0, 5.735], [6.099, 10.469, 7.958], [2.254, 7.903, 10.202], [6.217, 2.586, 6.082], [9.75, 4.507, 8.201], [3.211, 4.402, 10.353], [9.269, 3.171, 7.416], [0.504, 5.069, 7.333], [4.152, 6.164, 6.024], [0.719, 6.55, 5.171], [4.419, 9.355, 10.141], [3.755, 4.588, 6.254], [7.742, 1.546, 15.538], [2.544, 9.824, 8.329], [3.454, 4.271, 7.818], [0.587, 8.81, 12.043], [7.463, 6.754, 8.34], [4.499, 2.607, 12.117], [7.292, 1.807, 11.94], [3.888, 0.28, 6.334], [4.923, 3.544, 5.756], [3.276, 8.671, 9.219], [9.679, 10.195, 7.611], [1.04, -0.387, 20.243], [2.464, 1.47, 22.076], [-0.262, 1.462, 22.271], [3.868, 6.712, 22.566], [2.496, -0.287, 24.027], [7.748, -0.286, 24.028], [10.186, 3.312, 18.644], [4.867, -0.142, 16.467], [-0.268, 4.958, 22.276], [7.742, 3.213, 24.042], [8.903, 8.289, 18.408], [6.185, 4.839, 18.454], [3.607, 3.182, 20.445], [0.954, 8.588, 18.203], [9.115, 3.209, 22.567], [2.492, 3.21, 24.037], [0.057, -0.293, 24.086], [1.097, 3.26, 20.177], [2.455, 4.956, 22.079], [3.619, 6.725, 20.422], [7.705, 4.956, 22.081], [7.586, 5.009, 19.967], [7.714, 1.472, 22.081], [-0.262, 8.457, 22.268], [6.13, 8.879, 18.794], [0.961, 4.833, 18.232], [1.205, 1.461, 23.659], [7.744, 6.71, 24.032], [8.409, 1.973, 18.191], [5.303, 6.716, 24.096], [4.884, 6.689, 18.639], [-0.317, -0.473, 18.662], [0.558, 1.415, 18.592], [8.855, 6.665, 20.471], [3.868, 3.213, 22.566], [6.456, 1.464, 23.664], [4.984, 8.461, 22.275], [3.613, -0.297, 20.346], [8.621, -0.235, 20.224], [5.918, 1.195, 18.986], [6.369, 6.685, 20.053], [3.406, 1.558, 18.4], [9.585, 0.122, 16.747], [0.053, 6.71, 24.091], [4.884, 3.128, 18.838], [5.308, -0.287, 24.089], [9.12, 6.708, 22.564], [5.301, 3.213, 24.095], [7.644, 8.294, 19.967], [3.874, -0.285, 22.563], [2.492, 6.71, 24.034], [6.452, 4.962, 23.667], [4.989, 1.465, 22.274], [7.542, 1.659, 20.011], [4.981, 4.964, 22.28], [2.242, 8.421, 19.924], [2.462, 8.46, 22.078], [2.234, 4.984, 19.94], [-0.212, 6.655, 18.172], [8.926, 3.226, 20.376], [1.204, 8.457, 23.659], [8.878, 5.028, 18.372], [7.714, 8.46, 22.079], [2.125, 1.444, 19.972], [0.05, 3.208, 24.093], [9.125, -0.291, 22.561], [6.454, 8.462, 23.661], [-0.036, 6.677, 16.297], [1.116, 6.71, 19.914], [1.2, 4.957, 23.663], [5.268, 6.592, 16.644], [4.641, -0.286, 18.43], [10.843, 0.814, 14.096], [3.595, 8.352, 18.366], [6.68, 4.861, 16.371], [2.494, 8.179, 15.73], [5.513, 1.543, 15.281], [3.67, 4.944, 18.505], [9.721, 5.444, 13.842], [4.523, 5.678, 13.482], [10.003, 2.799, 16.455], [6.37, 3.281, 20.294], [5.183, 3.157, 16.725], [7.408, 8.694, 15.864], [2.304, 3.934, 16.049]]}, "run_times": ["melt and quench of 2 cells with the learned potential PET-MAD, 64 runs (157 atoms): 2,016 to 4,639 s each on 4 vCPUs (AMD EPYC, Intel Xeon).", "r²SCAN relaxation, 127 runs (157 atoms): 111 to 1,214 s each on 16 vCPUs (AMD EPYC, Intel Xeon).", "HSE06 single point, 4 runs (157 atoms): 427 to 659 s each on 16 vCPUs (AMD EPYC)."]}